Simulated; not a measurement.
{"fragment": "SiHF3", "formula": "SiHF3", "face": "C54-TiSi₂(131)", "about": "Part of a network of reactions for the thermal atomic layer deposition of TiSi2 on itself. The slab was cut from the crystal at rev-vdW-DF2's lattice (a = 4.805, b = 8.267, c = 8.541 Å), and is 7.5 Å thick, with its lowest 50% of atoms held and Si and Ti outermost. In rev-vdW-DF2 its surface energy is 10% above that of the lowest face that was tried, (111), at chemical potentials midway between those of the film's equilibria with its two neighbouring solids. In rev-vdW-DF2's tests of this slab with Cl, CO and an adatom, a finer k-mesh than the energies' moved an energy of adsorption by up to 0.01 eV (0.8%), a wider cell (where the site was the same) by 0.008 eV (0.5%), and more held layers by 0.01 eV (0.7%), where the percentages are of those energies' mean size. By rev-vdW-DF2's static energies this ending would take up more Si even at the film's Si-poor limit, so a lone fragment here binds to a face that would probably be partly covered. The film is taken to be this form of the crystal, though it may grow in another, or be amorphous.", "method": "Plane-wave PAW DFT. rev-vdW-DF2 made the structures and vibrations, from starts that learned potentials proposed, and r²SCAN+rVV10, optB88-vdW and RPBE are single points on those structures. optB88-vdW is close kin to rev-vdW-DF2, so their agreement shows little, and RPBE has no dispersion, so it binds large fragments too weakly. A star marks what is adsorbed. Each fragment is alone in its cell on a clean face, where a film that grows is crowded and rough. Energies are electronic, with no zero-point energy unless they say so. The slab is Ti24Si48, with its lowest 36 atoms held, in a cell of 1.11 nm² by 22.5 Å, with a dipole correction. Its k-mesh is 2×2 shifted for structures and 3×3 shifted for energies, which are extrapolated from a Gaussian smearing of 0.2 eV. Each energy had a search for lower electronic states. rev-vdW-DF2's also tested for a magnet, and the other methods have spin only where it found one. Free molecules and solids were relaxed in rev-vdW-DF2 too, in cells and meshes of their own, and each method has one cutoff for them and the slab. Atoms count as bonded within 1.22 times the sum of their covalent radii plus 0.1 Å, and hollows of different stacking aren't told apart. Wavenumbers are with the slab held still, so by the reduced mass the stretch of a bond to one of its atoms is too low, by up to about half where that atom is much the lighter.", "search": "The learned potential PET-MAD relaxed 112 starts, which were made by bringing the free molecule down onto the face, and as that could put its centre on the slab, 48 more that were docked. It then tried 64 changes to the lowest. Another learned potential relaxed 144 more starts. DFT relaxed 4 of the proposed structures.", "known_errors": ["Against 9 binding energies of H, O and small molecules on Ru, Rh and Ir, derived from measurements, the mean absolute error was 0.33 eV (29% of the mean size) in rev-vdW-DF2, 0.49 (43%) in r²SCAN+rVV10, 0.33 (29%) in optB88-vdW and 0.29 (25%) in RPBE. In rev-vdW-DF2, all of them were too strong. RPBE's error is mostly that of NH₃ and two alkanes, which it binds too weakly or not at all. In rev-vdW-DF2, 7 differences between them of over 0.2 eV (0.61 on average) were 25% off, and 100% had the right sign. So rev-vdW-DF2 missed our pass mark (0.2 eV and 25%, with differences under 50% off and 85% right in sign). Trends between faces are barely tested. No measured case had a halogen, a precursor or a large ligand, or was on Mo or a compound.", "A random 75 early fragments were searched again, about three times as hard and from another seed. In rev-vdW-DF2 that found a state over 0.1 eV lower (3% of a mean formation energy) in 6 of them, by at most 0.8 eV. The larger ones among them had had about 50 to 65 starts on PET-MAD, where later ones have 112."], "first_starts_that_became_something_else_on_PET-MAD": {"SiF3* + H*": 1}, "adsorption_energy_eV": {"reaction": "SiHF3(g) → SiHF3*", "rev-vdW-DF2": -1.27, "r²SCAN+rVV10": -1.36, "optB88-vdW": -1.32, "RPBE": -0.47, "range": "0.89 eV, 81% of their mean size (0.09 eV without RPBE)", "signs": "agree"}, "formation_energy_eV": {"reaction": "3 HF(g) + SiH4(g) → SiHF3* + 3 H2(g)", "rev-vdW-DF2": -5.18, "r²SCAN+rVV10": -5.52, "optB88-vdW": -5.39, "RPBE": -3.99, "range": "1.53 eV, 30% of their mean size (0.34 eV without RPBE)", "signs": "agree"}, "desorption": {"about": "Whole, by detailed balance with an ideal gas, assuming that every collision sticks with no barrier, on 15 sites a nm². It may react sooner. The adsorbate's atoms vibrate harmonically on a rigid slab, with imaginary modes and those under 50 cm⁻¹ raised to that, which understates the entropy of what is loosely bound.", "°C": [200, 300, 400], "rev-vdW-DF2_zero_point_change_on_adsorbing_eV": -0.02, "free_energy_of_adsorption_at_10_Pa_eV": {"rev-vdW-DF2": [-0.05, 0.2, 0.45], "r²SCAN+rVV10": [-0.14, 0.11, 0.35], "optB88-vdW": [-0.1, 0.15, 0.4], "RPBE": [0.76, 1.01, 1.25]}, "log10_rate_constant_per_s": {"rev-vdW-DF2": [3.4, 5.7, 7.2], "r²SCAN+rVV10": [2.5, 4.9, 6.5], "optB88-vdW": [2.9, 5.2, 6.8], "RPBE": [12.0, 12.7, 13.2], "range": [9.5, 7.8, 6.7], "range_without_RPBE": [0.9, 0.8, 0.7]}}, "in_rev-vdW-DF2": {"bonded": "F to 1 Ti (×2); Si to 1 Si and 2 Ti", "bonds_to_the_slab_Å": {"F1–Ti(s)": [1.96], "Si2–Si(s)": [2.44], "Si2–Ti(s)": [3.02, 3.04], "F5–Ti(s)": [1.96]}, "own_bonds_Å": {"F1–Si2": 1.91, "Si2–H3": 1.48, "Si2–F4": 1.61, "Si2–F5": 1.92}, "bader_charge_e": -0.86, "bader_charges_e": {"F1": -0.8, "Si2": 2.2, "H3": -0.61, "F4": -0.85, "F5": -0.8}, "work_function_eV": {"clean": 4.38, "with_it": 4.97}, "d_band_centre_of_the_bonded_atoms_when_clean_eV": 0.95, "largest_move_of_a_slab_atom_Å": 0.13, "wavenumbers_cm-1": "83 86 117 131 147 226 262 301 311 438 447 709 828 930 2211", "poses_and_their_eV_above_it_on_the_structures_mesh": [["F to 1 Ti (×2); Si to 1 Si and 2 Ti", 0.0], ["Si to 1 Si and 1 Ti; H to 1 Ti; F to 1 Ti", 0.17]], "structure_Å": "F1 0.00 0.00 1.94; Si2 -1.44 -1.25 1.84; H3 -2.26 -0.30 2.62; F4 -0.58 -2.28 2.72; F5 -2.92 -2.47 1.93; Ti(s) 0.43 0.35 0.06; Si(s) -1.05 -1.68 -0.53; Ti(s) -3.24 -2.88 0.04"}, "doubts": ["Some of these results are doubtful; see the notes after them."], "notes_on_the_results": {"doubts": ["In DFT 1 of its 4 starts didn't stay whole, and the lowest of those became SiF3* + H*, so this minimum may be a high and short-lived one, whose energy is no guide to how strongly the face binds it."]}, "run_times": ["a search for a fragment's poses with the learned potential PET-MAD (77 atoms): 870 s on 16 vCPUs (Intel Xeon).", "relaxations with a learned potential, and not DFT (77 atoms): 30 s on one shared H100.", "rev-vdW-DF2 relaxation of a slab, 5 runs (72 to 77 atoms): 31 to 110 s each on 16 vCPUs (AMD EPYC, Intel Xeon).", "rev-vdW-DF2 single point on a slab, with a search for lower electronic states, 3 runs (72 to 77 atoms): 17 to 224 s each on 16 vCPUs (AMD EPYC, Intel Xeon).", "r²SCAN+rVV10 single point on a slab, with a search for lower electronic states, 2 runs (72 to 77 atoms): 71 to 97 s each on 16 vCPUs (AMD EPYC).", "optB88-vdW single point on a slab, with a search for lower electronic states, 2 runs (72 to 77 atoms): 41 to 63 s each on 16 vCPUs (AMD EPYC, Intel Xeon).", "RPBE single point on a slab, with a search for lower electronic states, 2 runs (72 to 77 atoms): 22 to 38 s each on 16 vCPUs (AMD EPYC, Intel Xeon).", "rev-vdW-DF2 force constants of an adsorbate by finite differences in the DFT code (77 atoms): 388 s on 16 vCPUs (AMD EPYC)."]}